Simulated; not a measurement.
{"series": "Fluorite oxides with 2 Er on cation sites and 1 anion vacancy, in a cell of 32 formula units, stress-free", "what_changes": "the host", "about": "These values are gathered from the members' own records, and the series may have further members that aren't given here. A pair of members is compared in the methods that have both. The methods disagree on it if two put it in opposite orders, each by more than any stated margin, and it's otherwise too close to tell if one is within that margin. Signs are counted likewise. A percentage is null where the mean size is within the margin. Agreement between methods doesn't show that they're right.", "quantities": [{"quantity": "the monoclinic (P2₁/c) phase's energy over the polar phase's, in meV per formula unit", "methods_and_checks": ["DFT, from structures that the learned potential PET-MAD proposed. Each semilocal functional has its own relaxations, and any other method is a single point on those of r²SCAN+rVV10. The nearest checks against measurements follow, for r²SCAN+rVV10. The tetragonal phase's energy over the monoclinic's at 0 K, against the heats of that change in hot HfO2 and ZrO2: 28% too high on 2 values (mark 30%); the change is 98% off. This missed our marks. Whether the dopants with which one lab found a high remanent polarisation (Y, La, Sr, Ba, Nd, Sm and Er) favour polar over monoclinic HfO2, at 6.25%, more than those with a low one (Al, Ga, In, Mg, Co and Ni): 42 of 42 pairs go the right way. This met our marks. The order within either group wasn't tested. Which way HfO2's phases move with more Y, Sr, Ba, Mg or Ce, against experiment: 5 of 6 go the right way. This met our marks. The wrong one is Mg's."], "members": [{"member": "HfO2", "r²SCAN+rVV10": -35.0, "r²SCAN": -53.2, "PBEsol": -51.6, "LDA": -39.4, "HSE06": -62.9}, {"member": "Hf0.5Zr0.5O2", "r²SCAN+rVV10": -29.5, "r²SCAN": -47.2, "PBEsol": -47.1, "LDA": -33.7, "HSE06": -59.1}, {"member": "ZrO2", "r²SCAN+rVV10": -26.7, "r²SCAN": -43.5, "PBEsol": -44.8, "LDA": -30.5, "HSE06": -57.5}], "agreement": {"margin": 2.0, "all methods": {"on_each_member's_sign": {"agree": 3, "disagree": 0}, "on_each_pair's_order": {"agree": 2, "disagree": 0, "too_close_to_tell": 1}}, "r²SCAN against r²SCAN+rVV10": {"on_each_member's_sign": {"agree": 3, "disagree": 0}, "on_each_pair's_order": {"agree": 3, "disagree": 0}, "mean_difference": -17.6, "mean_absolute_difference_as_percent_of_the_mean_size": 57.8, "mean_absolute_difference_in_changes_between_members_as_percent_of_their_mean_size": 16.9}, "PBEsol against r²SCAN+rVV10": {"on_each_member's_sign": {"agree": 3, "disagree": 0}, "on_each_pair's_order": {"agree": 3, "disagree": 0}, "mean_difference": -17.4, "mean_absolute_difference_as_percent_of_the_mean_size": 57.3, "mean_absolute_difference_in_changes_between_members_as_percent_of_their_mean_size": 18.1}, "LDA against r²SCAN+rVV10": {"on_each_member's_sign": {"agree": 3, "disagree": 0}, "on_each_pair's_order": {"agree": 3, "disagree": 0}, "mean_difference": -4.13, "mean_absolute_difference_as_percent_of_the_mean_size": 13.6, "mean_absolute_difference_in_changes_between_members_as_percent_of_their_mean_size": 7.2}, "HSE06 against r²SCAN+rVV10": {"on_each_member's_sign": {"agree": 3, "disagree": 0}, "on_each_pair's_order": {"agree": 2, "disagree": 0, "too_close_to_tell": 1}, "mean_difference": -29.4, "mean_absolute_difference_as_percent_of_the_mean_size": 96.8, "mean_absolute_difference_in_changes_between_members_as_percent_of_their_mean_size": 34.9}}}, {"quantity": "the tetragonal (P4₂/nmc) phase's energy over the polar phase's, in meV per formula unit", "methods_and_checks": ["DFT, from structures that the learned potential PET-MAD proposed. Each semilocal functional has its own relaxations, and any other method is a single point on those of r²SCAN+rVV10. The nearest checks against measurements follow, for r²SCAN+rVV10. The tetragonal phase's energy over the monoclinic's at 0 K, against the heats of that change in hot HfO2 and ZrO2: 28% too high on 2 values (mark 30%); the change is 98% off. This missed our marks. Whether the dopants with which one lab found a high remanent polarisation (Y, La, Sr, Ba, Nd, Sm and Er) favour polar over monoclinic HfO2, at 6.25%, more than those with a low one (Al, Ga, In, Mg, Co and Ni): 42 of 42 pairs go the right way. This met our marks. The order within either group wasn't tested. Which way HfO2's phases move with more Y, Sr, Ba, Mg or Ce, against experiment: 5 of 6 go the right way. This met our marks. The wrong one is Mg's."], "members": [{"member": "HfO2", "note": "Its own record lists a doubt. Of the Hf and Zr that could have eight bonds in the tetragonal cell, fewer keep them in r²SCAN (53%) than in r²SCAN+rVV10 (99%). So that cell has distorted there, and part of the difference between the functionals is one of structure.", "r²SCAN+rVV10": 41.4, "PBEsol": 38.4, "LDA": 26.8, "HSE06": 39.7}, {"member": "Hf0.5Zr0.5O2", "r²SCAN+rVV10": 19.8, "r²SCAN": 25.6, "PBEsol": 18.9, "LDA": 2.7, "HSE06": 23.2}, {"member": "ZrO2", "r²SCAN+rVV10": -2.3, "r²SCAN": 4.5, "PBEsol": -1.6, "LDA": -21.8, "HSE06": 4.9}]}, {"quantity": "the polar phase's gap, in eV", "methods_and_checks": ["DFT, from structures that the learned potential PET-MAD proposed. Each semilocal functional has its own relaxations, and any other method is a single point on those of r²SCAN+rVV10. The gap counts a defect's level. The nearest checks against measurements follow. The HSE06 gap, against a film of Hf0.5Zr0.5O2: 6% too high on 1 value (mark 10%). This met our marks."], "members": [{"member": "HfO2", "r²SCAN+rVV10": 3.81, "r²SCAN": 3.9, "PBEsol": 3.41, "LDA": 3.37, "HSE06": 4.93}, {"member": "Hf0.5Zr0.5O2", "r²SCAN+rVV10": 3.78, "r²SCAN": 3.86, "PBEsol": 3.38, "LDA": 3.35, "HSE06": 4.89}, {"member": "ZrO2", "r²SCAN+rVV10": 3.72, "r²SCAN": 3.8, "PBEsol": 3.33, "LDA": 3.31, "HSE06": 4.83}], "agreement": {"margin": 0.03, "all methods": {"on_each_member's_sign": {"agree": 3, "disagree": 0}, "on_each_pair's_order": {"agree": 2, "disagree": 0, "too_close_to_tell": 1}}, "r²SCAN against r²SCAN+rVV10": {"on_each_member's_sign": {"agree": 3, "disagree": 0}, "on_each_pair's_order": {"agree": 2, "disagree": 0, "too_close_to_tell": 1}, "mean_difference": 0.0833, "mean_absolute_difference_as_percent_of_the_mean_size": 2.2, "mean_absolute_difference_in_changes_between_members_as_percent_of_their_mean_size": 11.1}, "PBEsol against r²SCAN+rVV10": {"on_each_member's_sign": {"agree": 3, "disagree": 0}, "on_each_pair's_order": {"agree": 2, "disagree": 0, "too_close_to_tell": 1}, "mean_difference": -0.397, "mean_absolute_difference_as_percent_of_the_mean_size": 10.5, "mean_absolute_difference_in_changes_between_members_as_percent_of_their_mean_size": 11.1}, "LDA against r²SCAN+rVV10": {"on_each_member's_sign": {"agree": 3, "disagree": 0}, "on_each_pair's_order": {"agree": 2, "disagree": 0, "too_close_to_tell": 1}, "mean_difference": -0.427, "mean_absolute_difference_as_percent_of_the_mean_size": 11.3, "mean_absolute_difference_in_changes_between_members_as_percent_of_their_mean_size": 33.3}, "HSE06 against r²SCAN+rVV10": {"on_each_member's_sign": {"agree": 3, "disagree": 0}, "on_each_pair's_order": {"agree": 2, "disagree": 0, "too_close_to_tell": 1}, "mean_difference": 1.11, "mean_absolute_difference_as_percent_of_the_mean_size": 29.5, "mean_absolute_difference_in_changes_between_members_as_percent_of_their_mean_size": 11.1}}}, {"quantity": "the barrier to uniform reversal by the tetragonal structure, in meV per formula unit", "methods_and_checks": ["DFT, from structures that the learned potential PET-MAD proposed. Each semilocal functional has its own relaxations, and any other method is a single point on those of r²SCAN+rVV10. A barrier is its top over the starting state, so it leaves out the larger climb from any lower structure on the way. Barriers have no measured values. The nearest checks against measurements follow, for r²SCAN+rVV10. The steepest slope of a uniform reversal's energy against its polarisation, on the route where it's least, against the coercive fields along c of (111) HfO2 films with Ce, Y or Zr: 7.7 times as large on 5 values (mark 50%). This missed our marks. Films switch by nuclei and moving walls."], "members": [{"member": "HfO2", "r²SCAN+rVV10": 66.6, "r²SCAN": 65.9, "PBEsol": 62.2, "LDA": 60.4, "HSE06": 61.3}, {"member": "Hf0.5Zr0.5O2", "r²SCAN+rVV10": 46.0, "r²SCAN": 47.1, "PBEsol": 43.7, "LDA": 39.3, "HSE06": 44.7}, {"member": "ZrO2", "r²SCAN+rVV10": 30.5, "r²SCAN": 30.5, "PBEsol": 30.1, "LDA": 25.9, "HSE06": 30.6}], "agreement": {"margin": 2.0, "all methods": {"on_each_member's_sign": {"agree": 3, "disagree": 0}, "on_each_pair's_order": {"agree": 3, "disagree": 0}}, "r²SCAN against r²SCAN+rVV10": {"on_each_member's_sign": {"agree": 3, "disagree": 0}, "on_each_pair's_order": {"agree": 3, "disagree": 0}, "mean_difference": 0.133, "mean_absolute_difference_as_percent_of_the_mean_size": 1.3, "mean_absolute_difference_in_changes_between_members_as_percent_of_their_mean_size": 5.0}, "PBEsol against r²SCAN+rVV10": {"on_each_member's_sign": {"agree": 3, "disagree": 0}, "on_each_pair's_order": {"agree": 3, "disagree": 0}, "mean_difference": -2.37, "mean_absolute_difference_as_percent_of_the_mean_size": 5.0, "mean_absolute_difference_in_changes_between_members_as_percent_of_their_mean_size": 11.1}, "LDA against r²SCAN+rVV10": {"on_each_member's_sign": {"agree": 3, "disagree": 0}, "on_each_pair's_order": {"agree": 3, "disagree": 0}, "mean_difference": -5.83, "mean_absolute_difference_as_percent_of_the_mean_size": 12.2, "mean_absolute_difference_in_changes_between_members_as_percent_of_their_mean_size": 5.8}, "HSE06 against r²SCAN+rVV10": {"on_each_member's_sign": {"agree": 3, "disagree": 0}, "on_each_pair's_order": {"agree": 3, "disagree": 0}, "mean_difference": -2.17, "mean_absolute_difference_as_percent_of_the_mean_size": 4.7, "mean_absolute_difference_in_changes_between_members_as_percent_of_their_mean_size": 15.0}}}, {"quantity": "the barrier to uniform reversal across the cation planes, in meV per formula unit", "methods_and_checks": ["DFT, from structures that the learned potential PET-MAD proposed. Each semilocal functional has its own relaxations, and any other method is a single point on those of r²SCAN+rVV10. A barrier is its top over the starting state, so it leaves out the larger climb from any lower structure on the way. Barriers have no measured values. The nearest checks against measurements follow, for r²SCAN+rVV10. The steepest slope of a uniform reversal's energy against its polarisation, on the route where it's least, against the coercive fields along c of (111) HfO2 films with Ce, Y or Zr: 7.7 times as large on 5 values (mark 50%). This missed our marks. Films switch by nuclei and moving walls."], "members": [{"member": "HfO2", "r²SCAN+rVV10": 164.9, "r²SCAN": 176.9, "PBEsol": 165.6, "LDA": 163.0, "HSE06": 193.6}, {"member": "Hf0.5Zr0.5O2", "r²SCAN+rVV10": 147.4, "r²SCAN": 159.0, "PBEsol": 149.5, "LDA": 147.0, "HSE06": 177.5}, {"member": "ZrO2", "r²SCAN+rVV10": 133.2, "r²SCAN": 145.1, "PBEsol": 136.8, "LDA": 134.5, "HSE06": 165.3}], "agreement": {"margin": 2.0, "all methods": {"on_each_member's_sign": {"agree": 3, "disagree": 0}, "on_each_pair's_order": {"agree": 3, "disagree": 0}}, "r²SCAN against r²SCAN+rVV10": {"on_each_member's_sign": {"agree": 3, "disagree": 0}, "on_each_pair's_order": {"agree": 3, "disagree": 0}, "mean_difference": 11.8, "mean_absolute_difference_as_percent_of_the_mean_size": 8.0, "mean_absolute_difference_in_changes_between_members_as_percent_of_their_mean_size": 1.3}, "PBEsol against r²SCAN+rVV10": {"on_each_member's_sign": {"agree": 3, "disagree": 0}, "on_each_pair's_order": {"agree": 3, "disagree": 0}, "mean_difference": 2.13, "mean_absolute_difference_as_percent_of_the_mean_size": 1.4, "mean_absolute_difference_in_changes_between_members_as_percent_of_their_mean_size": 9.1}, "LDA against r²SCAN+rVV10": {"on_each_member's_sign": {"agree": 3, "disagree": 0}, "on_each_pair's_order": {"agree": 3, "disagree": 0}, "mean_difference": -0.333, "mean_absolute_difference_as_percent_of_the_mean_size": 0.8, "mean_absolute_difference_in_changes_between_members_as_percent_of_their_mean_size": 10.1}, "HSE06 against r²SCAN+rVV10": {"on_each_member's_sign": {"agree": 3, "disagree": 0}, "on_each_pair's_order": {"agree": 3, "disagree": 0}, "mean_difference": 30.3, "mean_absolute_difference_as_percent_of_the_mean_size": 20.4, "mean_absolute_difference_in_changes_between_members_as_percent_of_their_mean_size": 10.7}}}, {"quantity": "the barrier on the lowest free path found, in meV per formula unit", "methods_and_checks": ["DFT, from structures that the learned potential PET-MAD proposed. Each semilocal functional has its own relaxations, and any other method is a single point on those of r²SCAN+rVV10. A barrier is its top over the starting state, so it leaves out the larger climb from any lower structure on the way. On a free path the rows of atoms needn't reverse in step, so its barrier depends on the cell's size. The main method is r²SCAN+rVV10. The other methods have only the saddle that is highest in the main one. Barriers have no measured values. The nearest checks against measurements follow, for r²SCAN+rVV10. The steepest slope of a uniform reversal's energy against its polarisation, on the route where it's least, against the coercive fields along c of (111) HfO2 films with Ce, Y or Zr: 7.7 times as large on 5 values (mark 50%). This missed our marks. Films switch by nuclei and moving walls."], "members": [{"member": "HfO2", "r²SCAN+rVV10": 51.7, "r²SCAN": 56.1, "PBEsol": 50.9, "LDA": 50.0, "HSE06": 61.4}, {"member": "Hf0.5Zr0.5O2", "r²SCAN+rVV10": 40.7, "r²SCAN": 41.2, "PBEsol": 38.4, "LDA": 34.0, "HSE06": 39.4}, {"member": "ZrO2", "r²SCAN+rVV10": 27.1, "r²SCAN": 27.5, "PBEsol": 26.7, "LDA": 22.1, "HSE06": 27.5}], "agreement": {"margin": 2.0, "all methods": {"on_each_member's_sign": {"agree": 3, "disagree": 0}, "on_each_pair's_order": {"agree": 3, "disagree": 0}}, "r²SCAN against r²SCAN+rVV10": {"on_each_member's_sign": {"agree": 3, "disagree": 0}, "on_each_pair's_order": {"agree": 3, "disagree": 0}, "mean_difference": 1.77, "mean_absolute_difference_as_percent_of_the_mean_size": 4.4, "mean_absolute_difference_in_changes_between_members_as_percent_of_their_mean_size": 16.3}, "PBEsol against r²SCAN+rVV10": {"on_each_member's_sign": {"agree": 3, "disagree": 0}, "on_each_pair's_order": {"agree": 3, "disagree": 0}, "mean_difference": -1.17, "mean_absolute_difference_as_percent_of_the_mean_size": 2.9, "mean_absolute_difference_in_changes_between_members_as_percent_of_their_mean_size": 7.7}, "LDA against r²SCAN+rVV10": {"on_each_member's_sign": {"agree": 3, "disagree": 0}, "on_each_pair's_order": {"agree": 3, "disagree": 0}, "mean_difference": -4.47, "mean_absolute_difference_as_percent_of_the_mean_size": 11.2, "mean_absolute_difference_in_changes_between_members_as_percent_of_their_mean_size": 20.3}, "HSE06 against r²SCAN+rVV10": {"on_each_member's_sign": {"agree": 3, "disagree": 0}, "on_each_pair's_order": {"agree": 3, "disagree": 0}, "mean_difference": 2.93, "mean_absolute_difference_as_percent_of_the_mean_size": 9.5, "mean_absolute_difference_in_changes_between_members_as_percent_of_their_mean_size": 44.7}}}, {"quantity": "the polarisation that reverses by the tetragonal structure, in μC/cm²", "methods_and_checks": ["DFT, from structures that the learned potential PET-MAD proposed. Each semilocal functional has its own relaxations, and any other method is a single point on those of r²SCAN+rVV10. The nearest checks against measurements follow, for r²SCAN+rVV10. The polarisation by the tetragonal route, against spontaneous ones inferred from Y-doped HfO2 films: 12% off on 3 values (mark 20%). This met our marks. That polarisation, against √3 times the remanent one of (111) HfO2 films with Ce, Y or Zr: 2.1 times as large on 5 values (mark 20%); the changes are 46% off; 2 of 2 go the right way. This missed our marks. A remanent value counts only the part of a film that is polar and switches."], "members": [{"member": "HfO2", "r²SCAN+rVV10": 49.5, "r²SCAN": 47.7, "PBEsol": 49.8, "LDA": 52.0}, {"member": "Hf0.5Zr0.5O2", "r²SCAN+rVV10": 49.0, "r²SCAN": 47.4, "PBEsol": 49.6, "LDA": 51.6}, {"member": "ZrO2", "r²SCAN+rVV10": 48.3, "r²SCAN": 46.6, "PBEsol": 49.1, "LDA": 50.6}], "agreement": {"margin": 0.3, "all methods": {"on_each_member's_sign": {"agree": 3, "disagree": 0}, "on_each_pair's_order": {"agree": 2, "disagree": 0, "too_close_to_tell": 1}}, "r²SCAN against r²SCAN+rVV10": {"on_each_member's_sign": {"agree": 3, "disagree": 0}, "on_each_pair's_order": {"agree": 2, "disagree": 0, "too_close_to_tell": 1}, "mean_difference": -1.7, "mean_absolute_difference_as_percent_of_the_mean_size": 3.5, "mean_absolute_difference_in_changes_between_members_as_percent_of_their_mean_size": 16.7}, "PBEsol against r²SCAN+rVV10": {"on_each_member's_sign": {"agree": 3, "disagree": 0}, "on_each_pair's_order": {"agree": 2, "disagree": 0, "too_close_to_tell": 1}, "mean_difference": 0.567, "mean_absolute_difference_as_percent_of_the_mean_size": 1.2, "mean_absolute_difference_in_changes_between_members_as_percent_of_their_mean_size": 41.7}, "LDA against r²SCAN+rVV10": {"on_each_member's_sign": {"agree": 3, "disagree": 0}, "on_each_pair's_order": {"agree": 3, "disagree": 0}, "mean_difference": 2.47, "mean_absolute_difference_as_percent_of_the_mean_size": 5.0, "mean_absolute_difference_in_changes_between_members_as_percent_of_their_mean_size": 25.0}}}, {"quantity": "the polarisation that reverses across the cation planes, in μC/cm²", "methods_and_checks": ["DFT, from structures that the learned potential PET-MAD proposed. Each semilocal functional has its own relaxations, and any other method is a single point on those of r²SCAN+rVV10. The nearest checks against measurements follow, for r²SCAN+rVV10. The polarisation by the tetragonal route, against spontaneous ones inferred from Y-doped HfO2 films: 12% off on 3 values (mark 20%). This met our marks. That polarisation, against √3 times the remanent one of (111) HfO2 films with Ce, Y or Zr: 2.1 times as large on 5 values (mark 20%); the changes are 46% off; 2 of 2 go the right way. This missed our marks. A remanent value counts only the part of a film that is polar and switches."], "members": [{"member": "HfO2", "r²SCAN+rVV10": 67.2, "r²SCAN": 68.4, "PBEsol": 67.0, "LDA": 66.9}, {"member": "Hf0.5Zr0.5O2", "r²SCAN+rVV10": 66.5, "r²SCAN": 67.6, "PBEsol": 66.3, "LDA": 66.3}, {"member": "ZrO2", "r²SCAN+rVV10": 66.5, "r²SCAN": 67.7, "PBEsol": 66.3, "LDA": 66.6}], "agreement": {"margin": 0.3, "all methods": {"on_each_member's_sign": {"agree": 3, "disagree": 0}, "on_each_pair's_order": {"agree": 1, "disagree": 0, "too_close_to_tell": 2}}, "r²SCAN against r²SCAN+rVV10": {"on_each_member's_sign": {"agree": 3, "disagree": 0}, "on_each_pair's_order": {"agree": 2, "disagree": 0, "too_close_to_tell": 1}, "mean_difference": 1.17, "mean_absolute_difference_as_percent_of_the_mean_size": 1.7, "mean_absolute_difference_in_changes_between_members_as_percent_of_their_mean_size": 14.3}, "PBEsol against r²SCAN+rVV10": {"on_each_member's_sign": {"agree": 3, "disagree": 0}, "on_each_pair's_order": {"agree": 2, "disagree": 0, "too_close_to_tell": 1}, "mean_difference": -0.2, "mean_absolute_difference_as_percent_of_the_mean_size": 0.3, "mean_absolute_difference_in_changes_between_members_as_percent_of_their_mean_size": 0.0}, "LDA against r²SCAN+rVV10": {"on_each_member's_sign": {"agree": 3, "disagree": 0}, "on_each_pair's_order": {"agree": 1, "disagree": 0, "too_close_to_tell": 2}, "mean_difference": -0.133, "mean_absolute_difference_as_percent_of_the_mean_size": 0.3, "mean_absolute_difference_in_changes_between_members_as_percent_of_their_mean_size": 57.1}}}]}